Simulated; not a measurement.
{"formula": "C2H4O2", "space_group": "Pna2_1", "property": "Bader charges", "method": {"name": "r²SCAN+rVV10, with Bader's analysis of the density", "program": "our DFT code", "known_error": "In our tests on over 100 crystals, our DFT code's and VASP's mean charges of an element differed by 0.01 e in the median, and by about 0.3 e at most, in perchlorates, where our DFT code's match a calculation with all the electrons."}, "notes": ["Sites are numbered by element in the order of the structure's list, and are given only where an element's atoms differ by 0.05 e or more.", "A Bader charge is not an oxidation state: in a salt it's usually smaller, and in an alloy it also counts how the atoms share the space.", "Our own script averages the atoms' charges, and gives any maximum of the density on a bond between two like atoms of a non-metal or metalloid to those atoms.", "The remaining notes are on the crystal's structure and ground state.", "In a crystal of molecules, the gap in r²SCAN+rVV10 was typically 35 to 45% narrower than by G₀W₀ in our tests."], "structure": {"cell": {"a": 13.144, "b": 3.784, "c": 5.61}, "sites": [["C", "4a", 0.0899, 0.1118, 0], ["C", "4a", 0.164, 0.1929, 0.1932], ["H", "4a", 0.0279, -0.0458, 0.0742], ["H", "4a", 0.0562, 0.3556, 0.9333], ["H", "4a", 0.1271, -0.0332, 0.8574], ["H", "4a", 0.1809, 0.4456, 0.4869], ["O", "4a", 0.1263, 0.3891, 0.3654], ["O", "4a", 0.2475, 0.5874, 0.6992]], "relaxed_in": "r²SCAN+rVV10", "starting_structure": "a measured one from the Crystallography Open Database"}, "values": {"mean_charges_e": {"C": 0.81, "H": 0.22, "O": -1.25}, "charges_of_unlike_sites_e": {"C1": -0.04, "C2": 1.66, "H1": 0.07, "H2": 0.07, "H3": 0.08, "H4": 0.66}, "mean_basin_volumes_Å3": {"C": 7.6, "H": 5.0, "O": 17.1}}, "ground_state": {"method": "r²SCAN+rVV10", "program": "our DFT code", "energy_above_hull_meV_per_atom": 109, "magnetic_order": "none"}, "notes_on_the_results": {"notes": ["The remaining notes are on the crystal's structure and ground state.", "Its volume ends 6% smaller than in the measured structure from which it began. The calculation leaves out thermal and zero-point expansion."]}, "run_times": {"this_property": ["Our DFT code, r²SCAN+rVV10 single point with Bader charges (32 atoms, 140 k-points): 16 s on 16 vCPUs (AMD EPYC)."]}}